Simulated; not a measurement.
{"formula": "Y8SiBi3Te4", "space_group": "R-3m", "property": "optical response and colour of a metal", "method": {"name": "r²SCAN+rVV10", "program": "dft", "known_error": "In our tests on 21 metals, its reflectance near 633 nm missed the measured one by 4 percentage points in the median, but by 19 to 28 in copper, TiN and AuAl₂, and in an earlier test by 38 in VN."}, "notes": ["The spectrum is that of independent particles, without local fields or spin–orbit coupling. The free electrons' damping isn't calculated, but taken as 0.1 eV. The transitions between bands are smeared by 0.1 eV, and their lifetimes, which would smooth peaks and dips, are left out.", "A reflectance is a flat surface's at normal incidence, and the colour is that of its mirror reflection in daylight. They and ε are means over polarisations. The film is free-standing and has that mean ε, and the sunlight is AM1.5G. The sphere is far smaller than the wavelength, and a value for a range is a mean over photon energy. The dip is the lowest clear local minimum from 390 to 750 nm, and its place is only rough.", "The lowest plasmon is taken as the first energy at which ε₁ rises through zero with an ε₂ under 2, or under 5 if that zero is sharp. The strongest peak of energy loss can lie far higher."], "values": {"unscreened_plasma_energy_of_free_electrons_eV": 3.81, "polarisation_of_plasmon_and_onset": "none, as they are those of the mean ε", "lowest_plasmon_eV": 1.08, "interband_onset_eV": null, "width_of_clear_window_above_plasmon_eV": 0.0, "reflectance_percent": {"450 nm": 32, "550 nm": 36, "633 nm": 35, "650 nm": 34}, "permittivity_at_633_nm": {"ε1": 9.7, "ε2": 8.7}, "dip_in_reflectance": {"wavelength_nm": 440, "reflectance_percent": 31}, "interband_ε2": {"0.5 eV": 1.7, "0.75 eV": 2.0, "1 eV": 1.5, "1.25 eV": 2.3, "1.5 eV": 5.1, "2 eV": 9.0, "3 eV": 8.2, "5 eV": 9.8}, "colour_CIELAB": {"L*": 66, "a*": -2, "b*": 5, "C*": 5}, "sunlight_absorbed_by_an_opaque_piece_percent": 62, "daylight_through_a_10_nm_film_percent": 40, "width_of_hyperbolic_range_eV": 0.0, "absorption_of_a_small_sphere_in_water_um2_per_um3": {"400 to 700 nm": 12, "700 to 1350 nm": 10}, "mean_interband_ε2_from_800_to_2500_nm": 2.4}, "structure": {"cell": {"a": 8.738, "c": 21.351}, "sites": [["Y", "6c", 0, 0, 0.2514], ["Y", "18h", 0.1573, 0.8427, 0.0776], ["Si", "3a", 0, 0, 0], ["Bi", "9e", 0.5, 0, 0], ["Te", "3b", 0, 0, 0.5], ["Te", "9d", 0.5, 0, 0.5]], "relaxed_in": "r²SCAN+rVV10", "starting_structure": "a guess, made by putting other elements into a known structure and scaling its cell"}, "ground_state": {"method": "r²SCAN+rVV10", "program": "dft", "energy_above_hull_meV_per_atom": 19, "magnetic_order": "none"}, "notes_on_the_results": {"notes": ["With the transitions between bands, the lowest plasmon lies at 1.08 eV, where the mean ε₁ rises through zero and ε₂, with the free electrons' part, is 2.6. With such a loss a zero counts only if its width is under a fifth of its energy, and this one's width is 0.17 eV, which depends on the assumed damping. By axis, the lowest plasmons are: 1.06 eV across c and 1.10 eV along c.", "Up to 8 eV, the mean ε₂ of the transitions between bands has local peaks of 10 at 2.2 eV and 11 at 4.8 eV. It is already over 1 at 0.3 eV, the lowest energy that is looked at, so no onset is given. It is over 1 at the plasmon, so no clear window, in which it would stay under 1, opens there.", "Between 0.5 and 5 eV, a small sphere of it in water absorbs with its most prominent peak at 0.98 eV, where its cross-section for each volume is 33 μm² per μm³ and ε is −3.9 + 2.9i for the polarisation that absorbs most. By 5 eV that cross-section has risen further, to 48. The sphere's plasmon needs ε₁ near −3.5 and a small ε₂.", "From 5.23 eV to 5.70 eV, ε₁ is negative for one polarisation and positive for another, and that is the widest of several such stretches. But to count as hyperbolic it has to be larger in size than ε₂ in both, and no such range is 0.05 eV wide. Within that stretch it comes nearest at 5.44 eV, where ε is −0.96 + 9.0i across c and 0.84 + 7.7i along c."]}, "run_times": {"this_property": ["r²SCAN+rVV10 single point with independent-particle optics (16 atoms, 5×5×5 k-mesh, 269 bands, k·p interpolation between the k-points): 88 s on 16 vCPUs (Intel Xeon)."]}}